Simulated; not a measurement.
{"formula": "CaPdF6", "space_group": "R-3", "property": "refractive index and optical absorption", "method": {"name": "r²SCAN by independent particles, moved to HSE06's gap, without excitons, local fields, phonons or spin–orbit coupling", "program": "dft", "known_error": "In our tests on 54 crystals with direct gaps over 1.2 eV, it missed the refractive index measured below the gap by 3% on average, while Abbe numbers were about a quarter too high, and absorption near the edge was often only half the measured."}, "notes": ["If this gap lies between the filled and the empty d levels of Pd, excitations within that shell can absorb light far below it.", "The onsets share the error of HSE06's gap. We have no test on such crystals, and in our tests on nine compounds of Pd, Pt or Ir without moments, none an oxide, fluoride or chloride, HSE06 missed the measured gap by 0.3 eV on average, either way.", "Coordinates of k are in the reciprocal axes of the conventional cell.", "The remaining notes are on the crystal's structure and ground state.", "In our tests on compounds of Rh, Ir, Pd, Pt or Au with oxygen or a halogen, the gap in r²SCAN was typically 30 to 50% narrower than HSE06's, which may itself be too wide."], "structure": {"cell": {"a": 5.187, "c": 14.651}, "sites": [["Ca", "3a", 0, 0, 0], ["Pd", "3b", 0, 0, 0.5], ["F", "18f", 0.0375, 0.3656, 0.2433]], "relaxed_in": "r²SCAN", "starting_structure": "a measured one from the Crystallography Open Database"}, "values": {"refractive_index_at_long_wavelengths": 1.64, "electronic_permittivity": 2.7, "refractive_index_at_589_nm": 1.67, "refractive_index_at_589_nm_by_polarisation": {"across c": 1.66, "along c": 1.69}, "birefringence_at_long_wavelengths": 0.021, "birefringence_at_589_nm": 0.023, "abbe_number": 32, "onset_of_direct_absorption_at_1_per_μm_eV": 4.58, "onset_above_band_gap_eV": 0.07, "onset_of_direct_absorption_at_10_per_μm_eV": 4.78, "direct_absorption_at_589_nm_per_μm": 0, "efficiency_of_an_ideal_solar_cell_0.5_μm_thick_by_direct_absorption_percent": 0.0}, "ground_state": {"method": "r²SCAN", "program": "dft", "energy_above_hull_meV_per_atom": 0, "magnetic_order": "none"}, "notes_on_the_results": {"notes": ["Every transition is moved up by 1.81 eV, which makes the least direct gap 4.52 eV, as in HSE06. That is also its band gap.", "The transition across r²SCAN's least direct gap, at the zone-boundary point k = (0, 0.5, 1), is forbidden or nearly so: its Kane energy 2|p|²/m is under 0.01 eV. No transition at that point up to 3.0 eV higher has a mean Kane energy of 1 eV.", "The polarisations' onsets lie close together: their spread, from where one reaches 1 per μm to where all do, is 0.07 eV.", "Up to 12 eV, the mean ε₂, smoothed, has peaks of 0.69 at 4.8 eV, 4.0 at 6.8 eV, 15 at 7.8 eV and 0.67 at 11.2 eV."]}, "run_times": {"this_property": ["HSE06 single point with band energies (8 atoms, 98 k-points, bands at 2 k-points): 57 s on 16 vCPUs (AMD EPYC).", "r²SCAN single point with independent-particle optics, 2 runs (8 atoms, 196 k-points): 9 s (1 k-point for the optics, 24 empty bands) and 4.0 min (35 empty bands) on 4 vCPUs (Intel Xeon).", "Together these used 32 vCPU-minutes."]}}